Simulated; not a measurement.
{"formula": "Y3In", "space_group": "P6_3/mmc", "property": "magnetic ground state among collinear orders", "method": {"name": "r²SCAN", "program": "dft", "known_error": "On metals with no moment on V to Ni or in an f shell in our tests, it told rightly whether a magnet has a net moment or is an antiferromagnet in 4 of 7, gave moments to 7 of 18 that have no magnetic order, and made weak magnets' moments several times too large. Its competing phases and elements may have used any of our builds. Put on one zero, their energies agreed within 0.13 meV per atom in nine of ten, but about one magnetic run in fifty ended in another state."}, "notes": ["The moments are spins alone, and a site's is that within a sphere whose radius is about 0.4 of its atom's shortest bond.", "The polarisation is averaged over about 0.1 eV.", "r²SCAN can give a metal moments that are too large, or that the real one lacks, and can choose the wrong order."], "caution": "Some of these results are doubtful; see the notes after them.", "structure": {"cell": {"a": 6.908, "c": 5.647}, "sites": [["Y", "6h", 0.8287, 0.6574, 0.25], ["In", "2c", "1/3", "2/3", 0.25]], "relaxed_in": "r²SCAN", "starting_structure": "a calculated one from the Materials Project"}, "values": {"magnetic_order": "ferromagnetic", "kind_of_order_is_decided_in_this_method": true, "net_moment_μB_per_formula_unit": 1.81, "magnetisation_T": 0.18, "site_moments_μB": {"Y": 0.38, "In": -0.1}, "spin_polarisation_at_fermi_level_percent": 63, "list_of_orders": [{"order": "parallel spins", "energy_meV_per_magnetic_atom": 0}, {"order": "spins opposed in 1/3 of the Y–Y pairs at 3.49 Å and 1/3 at 4.84 Å", "energy_meV_per_magnetic_atom": 12.3}, {"order": "spins opposed in half of the Y–Y pairs at 3.49 Å and half at 4.84 Å (0.2 μB on Y)", "energy_meV_per_magnetic_atom": 14.1}, {"order": "spins opposed in none of the Y–Y pairs at 3.49 Å and half at 4.84 Å (0.2 μB on only 2/3 of the Y)", "energy_meV_per_magnetic_atom": 15.0}]}, "ground_state": {"method": "r²SCAN", "program": "dft", "energy_above_hull_meV_per_atom": 20}, "notes_on_the_results": {"notes": ["By their coarse meshes of k-points, the list's energies can be several meV off.", "Learned potentials relaxed some other structures of this formula and put them higher, and DFT didn't calculate them, so one may still be lower.", "This is the lowest state found from nine collinear starts. The list's distances and energies, per Y, are from rougher runs with fewer k-points, on the structure relaxed from parallel spins. With the two compared states relaxed and with the full k-points, the best other state lies 11.8 meV per Y higher. The list leaves out the state without moments, which lies at +52."]}}